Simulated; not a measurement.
{"formula": "C14H12BrN5O2", "space_group": "P-1", "property": "relaxed structure and formation energy", "method": {"name": "r²SCAN+rVV10", "program": "dft", "known_error": "On molecular and organic crystals with hydrogen in our tests, none with a Hubbard U, it put 14 formation energies 0.1 eV per atom below their measured enthalpies, and made volumes 5% too small, on average. Its competing phases and elements may have used any of our builds. Put on one zero, their energies agreed within 0.13 meV per atom in nine of ten, but about one magnetic run in fifty ended in another state."}, "notes": ["The hull is built from a list of measured and predicted phases of these elements, in the same method. Most of those were relaxed by a learned potential and then loosely by DFT, which in a few left the potential's cell as it was.", "The formation energy leaves out zero-point energy, which matters with so much hydrogen, and in our tests those of compounds rich in N–H bonds lay 0.06 to 0.19 eV per atom below their measured enthalpies.", "The cohesive energy is relative to free atoms, and not to free molecules.", "An organic compound can lie far above the hull and still keep, since its bonds change only over high barriers.", "The groups are judged by their atoms' distances, and leave out bonds to metals.", "A label such as C1 counts that element's sites, in the structure's order.", "The formation energy is relative to graphite, H₂ molecules, O₂ molecules, N₂ molecules and solid Br₂.", "Our list of phases has no other structure of this formula, so none was compared.", "In a crystal of molecules, the gap in r²SCAN+rVV10 was typically 35 to 45% narrower than by G₀W₀ in our tests."], "structure": {"cell": {"a": 7.315, "b": 8.801, "c": 11.059, "alpha": 77.93, "beta": 87.82, "gamma": 81.77}, "sites": [["C", "2i", 0.0259, 0.3115, 0.3847], ["C", "2i", 0.0321, 0.806, 0.3952], ["C", "2i", 0.0388, 0.013, 0.2058], ["C", "2i", 0.0723, 0.7859, 0.5201], ["C", "2i", 0.1075, 0.2693, 0.6389], ["C", "2i", 0.1345, 0.9047, 0.2997], ["C", "2i", 0.1489, 0.2658, 0.7624], ["C", "2i", 0.2048, 0.8641, 0.5616], ["C", "2i", 0.2144, 0.363, 0.5488], ["C", "2i", 0.2697, 0.4785, 0.3314], ["C", "2i", 0.3157, 0.0871, 0.1126], ["C", "2i", 0.3274, 0.893, 0.2995], ["C", "2i", 0.4174, 0.9848, 0.2054], ["C", "2i", 0.4079, 0.3827, 0.2605], ["H", "2i", 0.0546, 0.1789, 0.0497], ["H", "2i", 0.11, 0.9626, 0.8002], ["H", "2i", 0.1711, 0.5557, 0.267], ["H", "2i", 0.3423, 0.5458, 0.3813], ["H", "2i", 0.3414, 0.352, 0.1844], ["H", "2i", 0.3506, 0.5863, 0.8422], ["H", "2i", 0.3763, 0.1612, 0.0357], ["H", "2i", 0.3797, 0.4859, 0.7256], ["H", "2i", 0.4071, 0.8101, 0.3714], ["H", "2i", 0.4341, 0.0218, 0.7972], ["H", "2i", 0.474, 0.2763, 0.3206], ["H", "2i", 0.4962, 0.5751, 0.143], ["O", "2i", 0.0081, 0.6645, 0.7261], ["O", "2i", 0.3405, 0.4288, 0.5775], ["N", "2i", 0.1312, 0.099, 0.1169], ["N", "2i", 0.1681, 0.3794, 0.4254], ["N", "2i", 0.1872, 0.2676, 0.8629], ["N", "2i", 0.3123, 0.9294, 0.5968], ["N", "2i", 0.4452, 0.5223, 0.7936], ["Br", "2i", 0.2837, 0.7337, 1]], "relaxed_in": "r²SCAN+rVV10", "before_relaxation": {"source": "a measured one from the Crystallography Open Database", "space_group": "P-1", "cell": {"a": 7.293, "b": 9.178, "c": 11.163, "alpha": 77.18, "beta": 88.27, "gamma": 82.16}, "sites": [["C", "2i", 0.0238, 0.3082, 0.3882], ["C", "2i", 0.0327, 0.8057, 0.3938], ["C", "2i", 0.034, 0.0116, 0.2079], ["C", "2i", 0.0725, 0.7878, 0.5169], ["C", "2i", 0.1055, 0.2691, 0.64], ["C", "2i", 0.1323, 0.9042, 0.2973], ["C", "2i", 0.1473, 0.2668, 0.7656], ["C", "2i", 0.2024, 0.8684, 0.5587], ["C", "2i", 0.2112, 0.3604, 0.5506], ["C", "2i", 0.2667, 0.4719, 0.334], ["C", "2i", 0.3092, 0.0902, 0.115], ["C", "2i", 0.3254, 0.8943, 0.2944], ["C", "2i", 0.4094, 0.9871, 0.2034], ["C", "2i", 0.4133, 0.379, 0.2745], ["H", "2i", 0.0594, 0.1651, 0.0644], ["H", "2i", 0.0947, 0.977, 0.7915], ["H", "2i", 0.1814, 0.5325, 0.2717], ["H", "2i", 0.3245, 0.5397, 0.3717], ["H", "2i", 0.3561, 0.3358, 0.2157], ["H", "2i", 0.3643, 0.5812, 0.8257], ["H", "2i", 0.3674, 0.1526, 0.0526], ["H", "2i", 0.3919, 0.4896, 0.7342], ["H", "2i", 0.3961, 0.8246, 0.3544], ["H", "2i", 0.4622, 0.0202, 0.7982], ["H", "2i", 0.4744, 0.2971, 0.3366], ["H", "2i", 0.4954, 0.5504, 0.1552], ["O", "2i", 0.0109, 0.6702, 0.7211], ["O", "2i", 0.3368, 0.4245, 0.5784], ["N", "2i", 0.1235, 0.0996, 0.12], ["N", "2i", 0.1633, 0.3755, 0.4282], ["N", "2i", 0.1844, 0.2681, 0.8621], ["N", "2i", 0.3055, 0.9324, 0.5927], ["N", "2i", 0.4479, 0.5258, 0.7889], ["Br", "2i", 0.2905, 0.7309, 0.9981]]}}, "values": {"formation_energy_eV_per_atom": -0.147, "energy_above_hull_meV_per_atom": 229, "cohesive_energy_eV_per_atom": 5.06, "band_gap_eV": 2.3, "gap_is_direct": true, "least_direct_gap_eV": 2.3, "density_g_per_cm3": 1.75, "volume_Å3_per_atom": 10.13, "magnetic_order": "none", "covalent_groups_of_non_metals_per_formula_unit": {"C14H12N5O2": 1}, "dimensions_of_bonding": 0, "is_polar": false, "nearest_neighbours_Å": {"H–N": 1.03, "C–H": 1.08, "C–N": 1.16, "C–O": 1.23, "C–C": 1.38, "H–Br": 2.35}, "neighbours": {"C1 and C9": "1 O at 1.23 to 1.24 Å, 1 N at 1.39 to 1.40 Å and 1 C at 1.44 to 1.45 Å", "C2, C4, C5 and C6": "3 C at 1.39 to 1.47 Å", "C3 and C11": "1 H at 1.08 Å, 1 N at 1.33 to 1.34 Å and 1 C at 1.38 to 1.39 Å (N–C–C 119 to 120°)", "C7 and C8": "1 N at 1.16 Å and 1 C at 1.40 to 1.41 Å (N–C–C 177 to 179°)", "C10 and C14": "2 H at 1.09 Å (109 to 111° apart), 1 N at 1.46 to 1.49 Å and 1 C at 1.52 Å (N–C–C 109 to 112°)", "C12 and C13": "1 H at 1.08 Å and 2 C at 1.38 to 1.40 Å (C–C–C 119 to 120°)", "H1": "1 N at 1.03 Å, facing 1 N at 2.28 Å (N–H···N 120°)", "H2, H3, H4, H5, H7, H9, H10 and H11": "1 C at 1.08 to 1.09 Å", "H6 and H12": "1 N at 1.04 Å, facing 1 Br at 2.35 to 2.38 Å (N–H···Br 150 to 159°)", "H8": "1 N at 1.03 Å, facing 1 O at 1.85 Å (N–H···O 160°)", "O1 and O2": "1 C at 1.23 to 1.24 Å", "N1": "1 H at 1.03 Å and 2 C at 1.33 and 1.34 Å (C–N–C 123°)", "N2": "3 C (1 at 1.39, 1 at 1.40 and 1 at 1.46 Å)", "N3 and N4": "1 C at 1.16 Å", "N5": "3 H (1 at 1.03 and 2 at 1.04 Å) and 1 C at 1.49 Å", "Br": "2 H at 2.35 and 2.38 Å (96° apart)"}, "lowest_mixture_of_other_formulas": [{"formula": "C", "share_of_atoms": 0.353}, {"formula": "NH4CH2O2N", "space_group": "Ibam", "share_of_atoms": 0.324, "formation_energy_eV_per_atom": -0.731, "structure_is_from": "the Materials Project"}, {"formula": "NH4Br", "space_group": "P-43m", "share_of_atoms": 0.176, "formation_energy_eV_per_atom": -0.6, "structure_is_from": "the Materials Project"}, {"formula": "C3H6N6", "space_group": "P2_1/c", "share_of_atoms": 0.147, "formation_energy_eV_per_atom": -0.23}], "energy_above_that_mixture_meV_per_atom": 229}, "measured": ["Measured at an unlisted temperature: a = 7.293 Å, b = 9.178 Å, c = 11.163 Å, α = 77.18°, β = 88.27° and γ = 82.16° (Mandal et al., ACS omega, 2019; COD 4515083). The relaxed volume is 4.5% smaller. In the measured cell, the relaxed fractional coordinates put every atom but H within 0.16 Å of its measured place, and every H within 0.37 Å. A measured place of H is often rough, above all where it was found with X-rays, which hardly see H and put it too near the atom that it is bonded to. One C atom's nearest N in the measured crystal lies at 1.12 Å, and in the relaxed one those two lie 1.16 Å apart. Either the calculation or the measurement may be at fault, since published coordinates are often much less sure than the cell."], "notes_on_the_results": {"notes": ["DFT reaches this structure both by itself and after a learned potential has taken the relaxation's first steps. No distortion of lower symmetry was looked for, except any that an order of spins or orbitals brings, so the crystal may be unstable against one.", "The strongest bonds, judged by their lengths, form separate C₁₄H₁₂O₂N₅ groups and single Br atoms, and the shortest contact between those is H–O at 1.85 Å. That joins two of one kind of part, and not parts of different kinds. Between atoms other than H it is O–N at 2.85 Å.", "No moments survive from a start with parallel spins.", "The band gap is direct, at the zone-boundary point k = (0.5, 0, 0). The valence bands are as high at the zone-boundary point k = (0.5, 0, 0.5), to within 0.01 eV. Here k is in the reciprocal axes of the conventional cell."]}, "run_times": {"relaxation_and_ground_state": ["The learned potential PET-MAD, first guess at the structure, which DFT may not use (68 atoms): 79 s on 4 vCPUs (AMD EPYC).", "r²SCAN+rVV10 single point, 2 runs (68 atoms, 18 k-points, spin-polarised): 15 to 18 s each on 16 vCPUs (AMD EPYC).", "r²SCAN+rVV10 relaxation, 5 runs (68 atoms): from 14 s (18 k-points, 2 steps) to 41 s (18 k-points, 15 steps) on 16 vCPUs (AMD EPYC), summing to 2.0 min.", "r²SCAN+rVV10 single point with band energies, 2 runs (68 atoms, 18 k-points): 17 s (bands at 45 k-points) and 31 s (bands at 96 k-points) on 16 vCPUs (AMD EPYC).", "Together these used 59 vCPU-minutes."]}}